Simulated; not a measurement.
{"formula": "Ag4Zn3Ga4", "space_group": "Pmmm", "property": "Bader charges", "method": {"name": "r²SCAN, with Bader's analysis of the density", "program": "our DFT code", "known_error": "In our tests on over 100 crystals, our DFT code's and VASP's mean charges of an element differed by 0.01 e in the median, and by about 0.3 e at most, in perchlorates, where our DFT code's match a calculation with all the electrons."}, "notes": ["Sites are numbered by element in the order of the structure's list, and are given only where an element's atoms differ by 0.05 e or more.", "A Bader charge is not an oxidation state: in a salt it's usually smaller, and in an alloy it also counts how the atoms share the space.", "Our own script averages the atoms' charges, and gives any maximum of the density on a bond between two like atoms of a non-metal or metalloid to those atoms.", "Electrons between the atoms, as in an electride, count as an atom's unless the density has a maximum there."], "structure": {"cell": {"a": 2.82, "b": 2.877, "c": 22.665}, "sites": [["Ag", "2q", 0, 0, 0.3581], ["Ag", "2s", 0.5, 0, 0.0851], ["Zn", "1e", 0, 0.5, 0], ["Zn", "2t", 0.5, 0.5, 0.272], ["Ga", "2q", 0, 0, 0.1889], ["Ga", "2t", 0.5, 0.5, 0.4448]], "relaxed_in": "r²SCAN", "starting_structure": "a calculated one from the Alexandria database"}, "values": {"mean_charges_e": {"Ag": -0.19, "Zn": 0.17, "Ga": 0.06}, "charges_of_unlike_sites_e": {"Zn1": 0.25, "Zn2": 0.14, "Ga1": 0.02, "Ga2": 0.1}, "mean_basin_volumes_Å3": {"Ag": 18.0, "Zn": 14.0, "Ga": 17.4}}, "ground_state": {"method": "r²SCAN", "program": "our DFT code", "energy_above_hull_meV_per_atom": 66, "magnetic_order": "none"}, "notes_on_the_results": {"notes": ["The remaining notes are on the crystal's structure and ground state.", "The crystal's relaxation began in space group P-1 with 11 atoms in the primitive cell, and ended within 0.03 Å of the higher symmetry of space group Pmmm."]}, "run_times": {"this_property": ["Our DFT code, r²SCAN single point with Bader charges (11 atoms, 540 k-points): 21 s on 16 vCPUs (AMD EPYC)."]}}